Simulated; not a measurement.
{"formula": "K3CaMn2Br9", "space_group": "P-3m1", "property": "band gap", "method": {"name": "HSE06, without phonons or spin–orbit coupling", "program": "dft"}, "notes": ["Excitations within a partly filled d shell can absorb light far below this gap.", "The remaining notes are on the crystal's structure and ground state.", "r²SCAN+U+rVV10 can choose the wrong magnetic order, or give one to a crystal that really has none."], "values": {"band_gap_eV": 4.85, "gap_type": "indirect", "valence_top_at": "A", "conduction_bottom_at": "Γ", "least_direct_gap_eV": 4.91, "least_direct_gap_at": "Γ", "sizes_of_the_largest_moments_within_atomic_spheres_μB": {"Mn": 4.51}}, "structure": {"cell": {"a": 7.62, "c": 9.411}, "sites": [["K", "1a", 0, 0, 0], ["K", "2d", "1/3", "2/3", 0.3127], ["Ca", "1b", 0, 0, 0.5], ["Mn", "2d", "1/3", "2/3", 0.8384], ["Br", "3e", 0.5, 0, 0], ["Br", "6i", 0.1706, 0.8294, 0.6767]], "relaxed_in": "r²SCAN+U+rVV10 (U = 1.7 eV on Mn)", "starting_structure": "a calculated one from the Alexandria database"}, "ground_state": {"method": "r²SCAN+U+rVV10", "program": "dft", "energy_above_hull_meV_per_atom": 69, "band_gap_eV": 4.31, "magnetic_order": "antiferromagnetic"}, "notes_on_the_results": {"on_the_method": {"known_error": "We have no test on such salts of divalent manganese, and in our tests on ten ionic halides without moments, to which it gave 4 to 6 eV, HSE06 was 1.1 to 2.6 eV narrower than the measured band gap."}}, "run_times": {"this_property": ["HSE06 single point with band energies (15 atoms, 18 k-points, bands at 2 k-points, spin-polarised): 28 s on 16 vCPUs (AMD EPYC)."]}}